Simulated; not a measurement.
{"formula": "BiCoTeO6", "space_group": "P-31c", "property": "phonon spectrum", "method": {"name": "harmonic phonons by finite displacements in r²SCAN+U", "program": "The DFT code for the forces and phonopy 4.13 for the interpolation, with our own scripts for the force constants and sums", "known_error": "In our tests of r²SCAN on insulators without moments, the highest optical frequency at Γ, without any longitudinal shift, was typically 1.3% from the measured one (91 crystals) and the entropy at 298 K 1.2% (62), with nine in ten within about 6 and 4%, but one soft polar mode was 30% too low."}, "notes": ["The force constants are from frozen waves at 4 distinct wavevectors, on a superlattice that is at least 10 Å across.", "The LO–TO splitting is from Born charges and ε∞ found by perturbation theory with r²SCAN+U.", "The sums over the modes are given whether or not the crystal survives to each temperature, and leave out anharmonicity and thermal expansion.", "An instability between the calculated wavevectors could be missed, as could a weak one to a uniform strain.", "The Debye temperature is that of a Debye spectrum with the same mean frequency, and can lie far from the usual one, which rests on the sound waves.", "The dispersion's lines are in the reciprocal axes of the conventional cell, and run from Γ up to the wave that doubles the primitive cell. A point with * is interpolated, which is least sure for the lowest branches, and can make a real mode imaginary. At ζ = 0 the longitudinal modes have their shift for that direction.", "The vibrations are calculated without spin–orbit coupling, which can shift them with such heavy atoms.", "The remaining notes are on the crystal's structure and ground state.", "In a compound of low-spin Fe, Co or Ni without moments, the gap in r²SCAN+U can be too wide as well as too narrow.", "With spin–orbit coupling a gap in r²SCAN+U is usually too narrow, so it needn't be nearer the real one than the gap without."], "structure": {"cell": {"a": 5.06, "c": 10.075}, "sites": [["Bi", "2b", 0, 0, 0], ["Co", "2c", "1/3", "2/3", 0.25], ["Te", "2d", "2/3", "1/3", 0.25], ["O", "12i", 0.0029, 0.3726, 0.1442]], "relaxed_in": "r²SCAN+U (U = 2.3 eV on Co)", "starting_structure": "a calculated one from the Alexandria database"}, "values": {"has_imaginary_modes": false, "highest_frequency_cm-1": 724, "optical_frequencies_at_gamma_cm-1": [78, 78, 97, 97, 106, 108, 108, 134, 153, 221, 221, 230, 237, 238, 246, 246, 310, 323, 324, 324, 335, 335, 354, 365, 365, 382, 382, 491, 491, 512, 512, 513, 513, 533, 533, 552, 555, 555, 569, 593, 594, 596, 606, 606, 649, 649, 690, 690, 692, 701, 713], "frequencies_at_zone_boundary_cm-1": {"M": [47, 69, 77, 80, 89, 89, 103, 104, 126, 135, 144, 166, 208, 210, 238, 246, 250, 250, 271, 296, 297, 299, 302, 309, 310, 331, 376, 379, 384, 386, 503, 510, 510, 519, 521, 523, 529, 535, 548, 551, 565, 577, 593, 615, 619, 620, 637, 643, 651, 654, 685, 695, 709, 711], "A": [51, 51, 51, 51, 82, 82, 105, 105, 105, 105, 167, 167, 233, 233, 233, 233, 235, 235, 290, 290, 330, 330, 330, 330, 344, 344, 374, 374, 374, 374, 500, 500, 500, 500, 526, 526, 526, 526, 572, 572, 573, 573, 573, 573, 595, 595, 675, 675, 675, 675, 695, 695, 710, 710], "L": [76, 76, 80, 80, 83, 83, 98, 98, 136, 136, 152, 152, 209, 209, 238, 238, 257, 257, 287, 287, 298, 298, 302, 302, 321, 321, 382, 382, 382, 382, 507, 507, 515, 515, 525, 525, 529, 529, 547, 547, 590, 590, 601, 601, 608, 608, 618, 618, 674, 674, 691, 691, 706, 706]}, "dispersion_cm-1": {"(ζ, 0, 0)": {"ζ = 0": [0, 0, 0, 78, 78, 97, 97, 106, 108, 134, 140, 153, 221, 223, 230, 237, 238, 246, 246, 310, 323, 324, 332, 335, 335, 354, 365, 374, 382, 382, 491, 510, 512, 513, 513, 533, 533, 544, 552, 555, 569, 593, 594, 596, 605, 606, 606, 649, 690, 690, 692, 699, 701, 713], "ζ = 1/4*": [39, 59, 71, 81, 96, 99, 108, 111, 116, 122, 150, 159, 197, 204, 229, 236, 240, 247, 270, 296, 307, 322, 326, 328, 335, 341, 367, 371, 378, 383, 500, 508, 508, 513, 514, 529, 539, 543, 544, 552, 576, 580, 594, 603, 606, 607, 624, 636, 676, 677, 692, 698, 707, 713], "ζ = 1/2": [47, 69, 77, 80, 89, 89, 103, 104, 126, 135, 144, 166, 208, 210, 238, 246, 250, 250, 271, 296, 297, 299, 302, 309, 310, 331, 376, 379, 384, 386, 503, 510, 510, 519, 521, 523, 529, 535, 548, 551, 565, 577, 593, 615, 619, 620, 637, 643, 651, 654, 685, 695, 709, 711]}, "(ζ, ζ, 0)": {"ζ = 0": [0, 0, 0, 78, 78, 97, 97, 106, 108, 134, 140, 153, 221, 223, 230, 237, 238, 246, 246, 310, 323, 324, 332, 335, 335, 354, 365, 374, 382, 382, 491, 510, 512, 513, 513, 533, 533, 544, 552, 555, 569, 593, 594, 596, 605, 606, 606, 649, 690, 690, 692, 699, 701, 713], "ζ = 1/3*": [77, 77, 77, 83, 87, 87, 118, 118, 144, 144, 163, 165, 200, 200, 210, 211, 255, 255, 276, 276, 299, 299, 307, 331, 338, 338, 363, 363, 383, 392, 501, 511, 514, 514, 522, 522, 522, 536, 544, 544, 578, 596, 596, 604, 604, 610, 625, 625, 673, 673, 693, 693, 695, 712], "ζ = 1/2": [47, 69, 77, 80, 89, 89, 103, 104, 126, 135, 144, 166, 208, 210, 238, 246, 250, 250, 271, 296, 297, 299, 302, 309, 310, 331, 376, 379, 384, 386, 503, 510, 510, 519, 521, 523, 529, 535, 548, 551, 565, 577, 593, 615, 619, 620, 637, 643, 651, 654, 685, 695, 709, 711]}, "(0, 0, ζ)": {"ζ = 0": [0, 0, 0, 78, 78, 97, 97, 108, 108, 134, 153, 163, 221, 221, 233, 238, 246, 246, 286, 310, 323, 324, 324, 335, 335, 354, 365, 365, 382, 382, 491, 491, 512, 512, 513, 513, 533, 533, 555, 555, 569, 576, 593, 596, 606, 606, 649, 649, 690, 690, 692, 701, 705, 713], "ζ = 1/4*": [27, 27, 43, 69, 69, 101, 101, 108, 108, 115, 162, 165, 224, 224, 233, 237, 242, 242, 287, 300, 326, 326, 333, 333, 333, 351, 368, 368, 380, 380, 494, 494, 506, 506, 519, 519, 531, 531, 559, 559, 570, 575, 593, 593, 594, 596, 660, 660, 686, 686, 693, 699, 707, 712], "ζ = 1/2": [51, 51, 51, 51, 82, 82, 105, 105, 105, 105, 167, 167, 233, 233, 233, 233, 235, 235, 290, 290, 330, 330, 330, 330, 344, 344, 374, 374, 374, 374, 500, 500, 500, 500, 526, 526, 526, 526, 572, 572, 573, 573, 573, 573, 595, 595, 675, 675, 675, 675, 695, 695, 710, 710]}}, "density_of_states": {"bin_width_cm-1": 40, "percent_of_modes": [0, 6, 8, 5, 4, 5, 6, 8, 6, 7, 0, 0, 8, 10, 6, 8, 4, 8, 0]}, "mean_frequency_cm-1": 386, "mean_frequency_by_element_cm-1": {"Bi": 93, "Co": 343, "Te": 256, "O": 463}, "debye_temperature_of_the_mean_frequency_K": 740, "widest_gap_cm-1": 96, "branch_groups": [{"branches": 26, "range_cm-1": [0, 354], "kinetic_energy_percent": {"O": 47, "Bi": 23, "Te": 18, "Co": 12}}, {"branches": 4, "range_cm-1": [361, 395], "kinetic_energy_percent": {"O": 60, "Co": 26, "Te": 13}}, {"branches": 24, "range_cm-1": [491, 724], "kinetic_energy_percent": {"O": 89}}], "zero_point_energy_meV_per_atom": 71.8, "vibrational_free_energy_meV_per_atom": {"50 K": 72, "100 K": 70, "200 K": 61, "298 K": 45, "600 K": -37, "1000 K": -202}, "vibrational_entropy_J_per_K_mol_atoms": {"50 K": 1.5, "100 K": 4.9, "200 K": 12.1, "298 K": 18.6, "600 K": 33.2, "1000 K": 45.2}, "isochoric_heat_capacity_J_per_K_mol_atoms": {"50 K": 3.1, "100 K": 7.1, "200 K": 14.0, "298 K": 18.3, "600 K": 22.9, "1000 K": 24.1}, "isochoric_specific_heat_at_298_K_J_per_g_K": 0.335, "mean_on_site_force_constant_N_per_m": {"Bi": 137, "Co": 493, "Te": 706, "O": 232}, "rms_displacement_along_one_axis_at_298_K_Å": {"Bi": 0.075, "Co": 0.058, "Te": 0.057, "O": 0.08}, "rms_displacement_along_one_axis_at_0_K_Å": {"Bi": 0.031, "Co": 0.034, "Te": 0.028, "O": 0.054}, "rms_displacement_by_axis_at_298_K_Å": {"Bi": {"c": 0.074, "perpendicular to c": 0.076}, "Co": {"c": 0.067, "perpendicular to c": 0.054}, "Te": {"c": 0.064, "perpendicular to c": 0.053}, "O": {"c": 0.086, "perpendicular to c": 0.078}}}, "ground_state": {"method": "r²SCAN+U", "program": "dft", "energy_above_hull_meV_per_atom": 0, "magnetic_order": "none"}, "notes_on_the_results": {"notes": ["The optical frequencies at Γ are without the shift of the longitudinal modes, which takes none above the highest.", "The zone's boundary is listed only where a wave doubles the cell. The softest mode there has 59% of its kinetic energy on Bi, 23% on Te and 13% on O. Bi moves furthest."]}, "run_times": {"this_property": ["r²SCAN+U single point (18 atoms, 144 k-points): 18 s on 4 vCPUs (AMD EPYC).", "r²SCAN+U single point, 47 runs: from 16 s (18 atoms, 144 k-points) to 73 s (36 atoms, 72 k-points) on 16 vCPUs, summing to 30 min.", "r²SCAN+U DFPT permittivity and Born charges with their ground state (18 atoms, 75 k-points, further k-points of its own for the field's response): 28 s on 16 vCPUs (AMD EPYC).", "phonopy, phonon spectrum and thermal properties from given force constants (18 atoms): 6 s on 4 vCPUs (AMD EPYC).", "phonopy, phonon density of states from given force constants (18 atoms): 3 s on 4 vCPUs (AMD EPYC).", "phonopy, phonon dispersion from given force constants (18 atoms): 1 s on 4 vCPUs (AMD EPYC).", "Together these used 8.2 vCPU-hours."]}}